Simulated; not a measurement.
{"series": "ZrO2 with n Sc on cation sites and n F on anion sites, in a cell of 32 formula units, stress-free", "what_changes": "the number n", "about": "These values are gathered from the members' own records, and the series may have further members that aren't given here. A pair of members is compared in the methods that have both. The methods disagree on it if two put it in opposite orders, each by more than any stated margin, and it's otherwise too close to tell if one is within that margin. Signs are counted likewise. A percentage is null where the mean size is within the margin. Agreement between methods doesn't show that they're right.", "quantities": [{"quantity": "the monoclinic (P2₁/c) phase's energy over the polar phase's, in meV per formula unit", "methods_and_checks": ["DFT, from structures that the learned potential PET-MAD proposed. Each semilocal functional has its own relaxations, and any other method is a single point on those of r²SCAN+rVV10. The nearest checks against measurements follow, for r²SCAN+rVV10. The tetragonal phase's energy over the monoclinic's at 0 K, against the heats of that change in hot HfO2 and ZrO2: 28% too high on 2 values (mark 30%); the change is 98% off. This missed our marks. Whether the dopants with which one lab found a high remanent polarisation (Y, La, Sr, Ba, Nd, Sm and Er) favour polar over monoclinic HfO2, at 6.25%, more than those with a low one (Al, Ga, In, Mg, Co and Ni): 42 of 42 pairs go the right way. This met our marks. The order within either group wasn't tested. Which way HfO2's phases move with more Y, Sr, Ba, Mg or Ce, against experiment: 5 of 6 go the right way. This met our marks. The wrong one is Mg's."], "members": [{"member": "n = 0 (Zr32O64)", "r²SCAN+rVV10": -34.2, "r²SCAN": -50.4, "PBEsol": -52.7, "LDA": -39.5, "HSE06": -62.7, "RPA@r²SCAN": -39.3}, {"member": "n = 1 (Zr31ScO63F)", "r²SCAN+rVV10": -32.9, "r²SCAN": -49.1, "PBEsol": -51.4, "LDA": -38.3, "HSE06": -61.9}, {"member": "n = 2 (Zr30Sc2O62F2)", "r²SCAN+rVV10": -32.5, "r²SCAN": -48.5, "PBEsol": -50.9, "LDA": -38.1, "HSE06": -61.7}, {"member": "n = 4 (Zr28Sc4O60F4)", "r²SCAN+rVV10": -31.8, "r²SCAN": -47.8, "PBEsol": -49.9, "LDA": -37.5, "HSE06": -62.0}], "agreement": {"margin": 2.0, "all methods": {"on_each_member's_sign": {"agree": 4, "disagree": 0}, "on_each_pair's_order": {"agree": 0, "disagree": 0, "too_close_to_tell": 6}}, "r²SCAN against r²SCAN+rVV10": {"on_each_member's_sign": {"agree": 4, "disagree": 0}, "on_each_pair's_order": {"agree": 1, "disagree": 0, "too_close_to_tell": 5}, "mean_difference": -16.1, "mean_absolute_difference_as_percent_of_the_mean_size": 49.0, "mean_absolute_difference_in_changes_between_members_as_percent_of_their_mean_size": null}, "PBEsol against r²SCAN+rVV10": {"on_each_member's_sign": {"agree": 4, "disagree": 0}, "on_each_pair's_order": {"agree": 1, "disagree": 0, "too_close_to_tell": 5}, "mean_difference": -18.4, "mean_absolute_difference_as_percent_of_the_mean_size": 55.9, "mean_absolute_difference_in_changes_between_members_as_percent_of_their_mean_size": null}, "LDA against r²SCAN+rVV10": {"on_each_member's_sign": {"agree": 4, "disagree": 0}, "on_each_pair's_order": {"agree": 0, "disagree": 0, "too_close_to_tell": 6}, "mean_difference": -5.5, "mean_absolute_difference_as_percent_of_the_mean_size": 16.7, "mean_absolute_difference_in_changes_between_members_as_percent_of_their_mean_size": null}, "HSE06 against r²SCAN+rVV10": {"on_each_member's_sign": {"agree": 4, "disagree": 0}, "on_each_pair's_order": {"agree": 0, "disagree": 0, "too_close_to_tell": 6}, "mean_difference": -29.2, "mean_absolute_difference_as_percent_of_the_mean_size": 89.0, "mean_absolute_difference_in_changes_between_members_as_percent_of_their_mean_size": null}}}, {"quantity": "the tetragonal (P4₂/nmc) phase's energy over the polar phase's, in meV per formula unit", "methods_and_checks": ["DFT, from structures that the learned potential PET-MAD proposed. Each semilocal functional has its own relaxations, and any other method is a single point on those of r²SCAN+rVV10. The nearest checks against measurements follow, for r²SCAN+rVV10. The tetragonal phase's energy over the monoclinic's at 0 K, against the heats of that change in hot HfO2 and ZrO2: 28% too high on 2 values (mark 30%); the change is 98% off. This missed our marks. Whether the dopants with which one lab found a high remanent polarisation (Y, La, Sr, Ba, Nd, Sm and Er) favour polar over monoclinic HfO2, at 6.25%, more than those with a low one (Al, Ga, In, Mg, Co and Ni): 42 of 42 pairs go the right way. This met our marks. The order within either group wasn't tested. Which way HfO2's phases move with more Y, Sr, Ba, Mg or Ce, against experiment: 5 of 6 go the right way. This met our marks. The wrong one is Mg's."], "members": [{"member": "n = 0 (Zr32O64)", "r²SCAN+rVV10": 26.8, "r²SCAN": 30.4, "PBEsol": 26.0, "LDA": 10.1, "HSE06": 31.7, "RPA@r²SCAN": 24.3}, {"member": "n = 1 (Zr31ScO63F)", "r²SCAN+rVV10": 32.2, "r²SCAN": 35.7, "PBEsol": 31.2, "LDA": 15.5, "HSE06": 37.1}, {"member": "n = 2 (Zr30Sc2O62F2)", "r²SCAN+rVV10": 33.0, "r²SCAN": 36.2, "PBEsol": 31.6, "LDA": 16.5, "HSE06": 37.5}, {"member": "n = 4 (Zr28Sc4O60F4)", "note": "Its own record lists a doubt. Of the Hf and Zr that could have eight bonds in the tetragonal cell, fewer keep them in r²SCAN (57%) and PBEsol (57%) than in r²SCAN+rVV10 (89%). So that cell has distorted there, and part of the difference between the functionals is one of structure.", "r²SCAN+rVV10": 34.3, "PBEsol": 30.8, "LDA": 20.2, "HSE06": 36.9}]}, {"quantity": "the polar phase's gap, in eV", "methods_and_checks": ["DFT, from structures that the learned potential PET-MAD proposed. Each semilocal functional has its own relaxations, and any other method is a single point on those of r²SCAN+rVV10. The gap counts a defect's level. The nearest checks against measurements follow. The HSE06 gap, against a film of Hf0.5Zr0.5O2: 6% too high on 1 value (mark 10%). This met our marks."], "members": [{"member": "n = 0 (Zr32O64)", "r²SCAN+rVV10": 4.4, "r²SCAN": 4.4, "PBEsol": 3.87, "LDA": 3.9, "HSE06": 5.52, "G₀W₀@r²SCAN": 5.76}, {"member": "n = 1 (Zr31ScO63F)", "r²SCAN+rVV10": 4.4, "r²SCAN": 4.4, "PBEsol": 3.87, "LDA": 3.9, "HSE06": 5.52}, {"member": "n = 2 (Zr30Sc2O62F2)", "r²SCAN+rVV10": 4.4, "r²SCAN": 4.4, "PBEsol": 3.87, "LDA": 3.9, "HSE06": 5.53}, {"member": "n = 4 (Zr28Sc4O60F4)", "r²SCAN+rVV10": 4.45, "r²SCAN": 4.44, "PBEsol": 3.91, "LDA": 3.94, "HSE06": 5.57}], "agreement": {"margin": 0.03, "all methods": {"on_each_member's_sign": {"agree": 4, "disagree": 0}, "on_each_pair's_order": {"agree": 3, "disagree": 0, "too_close_to_tell": 3}}, "r²SCAN against r²SCAN+rVV10": {"on_each_member's_sign": {"agree": 4, "disagree": 0}, "on_each_pair's_order": {"agree": 3, "disagree": 0, "too_close_to_tell": 3}, "mean_difference": -0.0025, "mean_absolute_difference_as_percent_of_the_mean_size": 0.1, "mean_absolute_difference_in_changes_between_members_as_percent_of_their_mean_size": null}, "PBEsol against r²SCAN+rVV10": {"on_each_member's_sign": {"agree": 4, "disagree": 0}, "on_each_pair's_order": {"agree": 3, "disagree": 0, "too_close_to_tell": 3}, "mean_difference": -0.533, "mean_absolute_difference_as_percent_of_the_mean_size": 12.1, "mean_absolute_difference_in_changes_between_members_as_percent_of_their_mean_size": null}, "LDA against r²SCAN+rVV10": {"on_each_member's_sign": {"agree": 4, "disagree": 0}, "on_each_pair's_order": {"agree": 3, "disagree": 0, "too_close_to_tell": 3}, "mean_difference": -0.503, "mean_absolute_difference_as_percent_of_the_mean_size": 11.4, "mean_absolute_difference_in_changes_between_members_as_percent_of_their_mean_size": null}, "HSE06 against r²SCAN+rVV10": {"on_each_member's_sign": {"agree": 4, "disagree": 0}, "on_each_pair's_order": {"agree": 3, "disagree": 0, "too_close_to_tell": 3}, "mean_difference": 1.12, "mean_absolute_difference_as_percent_of_the_mean_size": 25.4, "mean_absolute_difference_in_changes_between_members_as_percent_of_their_mean_size": null}}}, {"quantity": "the barrier to uniform reversal by the tetragonal structure, in meV per formula unit", "methods_and_checks": ["DFT, from structures that the learned potential PET-MAD proposed. Each semilocal functional has its own relaxations, and any other method is a single point on those of r²SCAN+rVV10. A barrier is its top over the starting state, so it leaves out the larger climb from any lower structure on the way. Barriers have no measured values. The nearest checks against measurements follow, for r²SCAN+rVV10. The steepest slope of a uniform reversal's energy against its polarisation, on the route where it's least, against the coercive fields along c of (111) HfO2 films with Ce, Y or Zr: 7.7 times as large on 5 values (mark 50%). This missed our marks. Films switch by nuclei and moving walls."], "members": [{"member": "n = 0 (Zr32O64)", "r²SCAN+rVV10": 42.2, "r²SCAN": 40.8, "PBEsol": 41.5, "LDA": 39.0, "HSE06": 41.1, "RPA@r²SCAN": 45.6}, {"member": "n = 1 (Zr31ScO63F)", "r²SCAN+rVV10": 44.1, "r²SCAN": 43.3, "PBEsol": 43.2, "LDA": 39.9, "HSE06": 43.4}, {"member": "n = 2 (Zr30Sc2O62F2)", "r²SCAN+rVV10": 46.5, "r²SCAN": 46.2, "PBEsol": 45.2, "LDA": 41.3, "HSE06": 46.2}, {"member": "n = 4 (Zr28Sc4O60F4)", "r²SCAN+rVV10": 51.9, "r²SCAN": 51.3, "PBEsol": 48.8, "LDA": 43.8, "HSE06": 50.1}], "agreement": {"margin": 2.0, "all methods": {"on_each_member's_sign": {"agree": 4, "disagree": 0}, "on_each_pair's_order": {"agree": 4, "disagree": 0, "too_close_to_tell": 2}}, "r²SCAN against r²SCAN+rVV10": {"on_each_member's_sign": {"agree": 4, "disagree": 0}, "on_each_pair's_order": {"agree": 5, "disagree": 0, "too_close_to_tell": 1}, "mean_difference": -0.775, "mean_absolute_difference_as_percent_of_the_mean_size": 1.7, "mean_absolute_difference_in_changes_between_members_as_percent_of_their_mean_size": 11.1}, "PBEsol against r²SCAN+rVV10": {"on_each_member's_sign": {"agree": 4, "disagree": 0}, "on_each_pair's_order": {"agree": 4, "disagree": 0, "too_close_to_tell": 2}, "mean_difference": -1.5, "mean_absolute_difference_as_percent_of_the_mean_size": 3.2, "mean_absolute_difference_in_changes_between_members_as_percent_of_their_mean_size": 24.1}, "LDA against r²SCAN+rVV10": {"on_each_member's_sign": {"agree": 4, "disagree": 0}, "on_each_pair's_order": {"agree": 4, "disagree": 0, "too_close_to_tell": 2}, "mean_difference": -5.18, "mean_absolute_difference_as_percent_of_the_mean_size": 11.2, "mean_absolute_difference_in_changes_between_members_as_percent_of_their_mean_size": 49.8}, "HSE06 against r²SCAN+rVV10": {"on_each_member's_sign": {"agree": 4, "disagree": 0}, "on_each_pair's_order": {"agree": 5, "disagree": 0, "too_close_to_tell": 1}, "mean_difference": -0.975, "mean_absolute_difference_as_percent_of_the_mean_size": 2.1, "mean_absolute_difference_in_changes_between_members_as_percent_of_their_mean_size": 15.6}}}, {"quantity": "the barrier to uniform reversal across the cation planes, in meV per formula unit", "methods_and_checks": ["DFT, from structures that the learned potential PET-MAD proposed. Each semilocal functional has its own relaxations, and any other method is a single point on those of r²SCAN+rVV10. A barrier is its top over the starting state, so it leaves out the larger climb from any lower structure on the way. Barriers have no measured values. The nearest checks against measurements follow, for r²SCAN+rVV10. The steepest slope of a uniform reversal's energy against its polarisation, on the route where it's least, against the coercive fields along c of (111) HfO2 films with Ce, Y or Zr: 7.7 times as large on 5 values (mark 50%). This missed our marks. Films switch by nuclei and moving walls."], "members": [{"member": "n = 0 (Zr32O64)", "r²SCAN+rVV10": 129.1, "r²SCAN": 142.4, "PBEsol": 134.8, "LDA": 130.7, "HSE06": 163.8, "RPA@r²SCAN": 144.0}, {"member": "n = 1 (Zr31ScO63F)", "r²SCAN+rVV10": 126.3, "r²SCAN": 138.6, "PBEsol": 131.4, "LDA": 128.4, "HSE06": 159.0}, {"member": "n = 2 (Zr30Sc2O62F2)", "r²SCAN+rVV10": 123.4, "r²SCAN": 134.9, "PBEsol": 127.8, "LDA": 125.7, "HSE06": 154.3}, {"member": "n = 4 (Zr28Sc4O60F4)", "r²SCAN+rVV10": 114.6, "r²SCAN": 124.3, "PBEsol": 117.4, "LDA": 117.2, "HSE06": 141.4}], "agreement": {"margin": 2.0, "all methods": {"on_each_member's_sign": {"agree": 4, "disagree": 0}, "on_each_pair's_order": {"agree": 6, "disagree": 0}}, "r²SCAN against r²SCAN+rVV10": {"on_each_member's_sign": {"agree": 4, "disagree": 0}, "on_each_pair's_order": {"agree": 6, "disagree": 0}, "mean_difference": 11.7, "mean_absolute_difference_as_percent_of_the_mean_size": 9.5, "mean_absolute_difference_in_changes_between_members_as_percent_of_their_mean_size": 25.0}, "PBEsol against r²SCAN+rVV10": {"on_each_member's_sign": {"agree": 4, "disagree": 0}, "on_each_pair's_order": {"agree": 6, "disagree": 0}, "mean_difference": 4.5, "mean_absolute_difference_as_percent_of_the_mean_size": 3.6, "mean_absolute_difference_in_changes_between_members_as_percent_of_their_mean_size": 20.3}, "LDA against r²SCAN+rVV10": {"on_each_member's_sign": {"agree": 4, "disagree": 0}, "on_each_pair's_order": {"agree": 6, "disagree": 0}, "mean_difference": 2.15, "mean_absolute_difference_as_percent_of_the_mean_size": 1.7, "mean_absolute_difference_in_changes_between_members_as_percent_of_their_mean_size": 6.9}, "HSE06 against r²SCAN+rVV10": {"on_each_member's_sign": {"agree": 4, "disagree": 0}, "on_each_pair's_order": {"agree": 6, "disagree": 0}, "mean_difference": 31.3, "mean_absolute_difference_as_percent_of_the_mean_size": 25.4, "mean_absolute_difference_in_changes_between_members_as_percent_of_their_mean_size": 55.0}}}, {"quantity": "the barrier on the lowest free path found, in meV per formula unit", "methods_and_checks": ["DFT, from structures that the learned potential PET-MAD proposed. Each semilocal functional has its own relaxations, and any other method is a single point on those of r²SCAN+rVV10. A barrier is its top over the starting state, so it leaves out the larger climb from any lower structure on the way. On a free path the rows of atoms needn't reverse in step, so its barrier depends on the cell's size. The main method is r²SCAN+rVV10. The other methods have only the saddle that is highest in the main one. Barriers have no measured values. The nearest checks against measurements follow, for r²SCAN+rVV10. The steepest slope of a uniform reversal's energy against its polarisation, on the route where it's least, against the coercive fields along c of (111) HfO2 films with Ce, Y or Zr: 7.7 times as large on 5 values (mark 50%). This missed our marks. Films switch by nuclei and moving walls."], "members": [{"member": "n = 0 (Zr32O64)", "note": "Its rows are in step at its top.", "r²SCAN+rVV10": 42.2, "r²SCAN": 40.8, "PBEsol": 41.6, "LDA": 38.3, "HSE06": 40.9}, {"member": "n = 1 (Zr31ScO63F)", "note": "Its rows are in step at its top.", "r²SCAN+rVV10": 43.9, "r²SCAN": 42.9, "PBEsol": 42.7, "LDA": 39.1, "HSE06": 42.9}, {"member": "n = 2 (Zr30Sc2O62F2)", "r²SCAN+rVV10": 44.5, "r²SCAN": 49.7, "PBEsol": 45.3, "LDA": 44.5}, {"member": "n = 4 (Zr28Sc4O60F4)", "r²SCAN+rVV10": 44.1, "r²SCAN": 48.3, "PBEsol": 44.4, "LDA": 44.4, "HSE06": 54.2}]}, {"quantity": "the polarisation that reverses by the tetragonal structure, in μC/cm²", "methods_and_checks": ["DFT, from structures that the learned potential PET-MAD proposed. Each semilocal functional has its own relaxations, and any other method is a single point on those of r²SCAN+rVV10. The nearest checks against measurements follow, for r²SCAN+rVV10. The polarisation by the tetragonal route, against spontaneous ones inferred from Y-doped HfO2 films: 12% off on 3 values (mark 20%). This met our marks. That polarisation, against √3 times the remanent one of (111) HfO2 films with Ce, Y or Zr: 2.1 times as large on 5 values (mark 20%); the changes are 46% off; 2 of 2 go the right way. This missed our marks. A remanent value counts only the part of a film that is polar and switches."], "members": [{"member": "n = 0 (Zr32O64)", "r²SCAN+rVV10": 53.7, "r²SCAN": 51.7, "PBEsol": 54.5, "LDA": 56.4}, {"member": "n = 1 (Zr31ScO63F)", "r²SCAN+rVV10": 52.3, "r²SCAN": 50.4, "PBEsol": 53.0, "LDA": 54.9}, {"member": "n = 2 (Zr30Sc2O62F2)", "r²SCAN+rVV10": 50.9, "r²SCAN": 49.0, "PBEsol": 51.6, "LDA": 53.4}, {"member": "n = 4 (Zr28Sc4O60F4)", "r²SCAN+rVV10": 48.9, "r²SCAN": 47.2, "PBEsol": 49.5, "LDA": 51.2}], "agreement": {"margin": 0.3, "all methods": {"on_each_member's_sign": {"agree": 4, "disagree": 0}, "on_each_pair's_order": {"agree": 6, "disagree": 0}}, "r²SCAN against r²SCAN+rVV10": {"on_each_member's_sign": {"agree": 4, "disagree": 0}, "on_each_pair's_order": {"agree": 6, "disagree": 0}, "mean_difference": -1.87, "mean_absolute_difference_as_percent_of_the_mean_size": 3.6, "mean_absolute_difference_in_changes_between_members_as_percent_of_their_mean_size": 5.7}, "PBEsol against r²SCAN+rVV10": {"on_each_member's_sign": {"agree": 4, "disagree": 0}, "on_each_pair's_order": {"agree": 6, "disagree": 0}, "mean_difference": 0.7, "mean_absolute_difference_as_percent_of_the_mean_size": 1.4, "mean_absolute_difference_in_changes_between_members_as_percent_of_their_mean_size": 3.8}, "LDA against r²SCAN+rVV10": {"on_each_member's_sign": {"agree": 4, "disagree": 0}, "on_each_pair's_order": {"agree": 6, "disagree": 0}, "mean_difference": 2.53, "mean_absolute_difference_as_percent_of_the_mean_size": 4.9, "mean_absolute_difference_in_changes_between_members_as_percent_of_their_mean_size": 8.2}}}, {"quantity": "the polarisation that reverses across the cation planes, in μC/cm²", "methods_and_checks": ["DFT, from structures that the learned potential PET-MAD proposed. Each semilocal functional has its own relaxations, and any other method is a single point on those of r²SCAN+rVV10. The nearest checks against measurements follow, for r²SCAN+rVV10. The polarisation by the tetragonal route, against spontaneous ones inferred from Y-doped HfO2 films: 12% off on 3 values (mark 20%). This met our marks. That polarisation, against √3 times the remanent one of (111) HfO2 films with Ce, Y or Zr: 2.1 times as large on 5 values (mark 20%); the changes are 46% off; 2 of 2 go the right way. This missed our marks. A remanent value counts only the part of a film that is polar and switches."], "members": [{"member": "n = 0 (Zr32O64)", "r²SCAN+rVV10": 66.5, "r²SCAN": 67.8, "PBEsol": 66.2, "LDA": 66.1}, {"member": "n = 1 (Zr31ScO63F)", "r²SCAN+rVV10": 65.6, "r²SCAN": 66.9, "PBEsol": 65.4, "LDA": 65.3}, {"member": "n = 2 (Zr30Sc2O62F2)", "r²SCAN+rVV10": 64.7, "r²SCAN": 66.0, "PBEsol": 64.6, "LDA": 64.6}, {"member": "n = 4 (Zr28Sc4O60F4)", "r²SCAN+rVV10": 62.5, "r²SCAN": 63.6, "PBEsol": 62.5, "LDA": 62.6}], "agreement": {"margin": 0.3, "all methods": {"on_each_member's_sign": {"agree": 4, "disagree": 0}, "on_each_pair's_order": {"agree": 6, "disagree": 0}}, "r²SCAN against r²SCAN+rVV10": {"on_each_member's_sign": {"agree": 4, "disagree": 0}, "on_each_pair's_order": {"agree": 6, "disagree": 0}, "mean_difference": 1.25, "mean_absolute_difference_as_percent_of_the_mean_size": 1.9, "mean_absolute_difference_in_changes_between_members_as_percent_of_their_mean_size": 4.7}, "PBEsol against r²SCAN+rVV10": {"on_each_member's_sign": {"agree": 4, "disagree": 0}, "on_each_pair's_order": {"agree": 6, "disagree": 0}, "mean_difference": -0.15, "mean_absolute_difference_as_percent_of_the_mean_size": 0.2, "mean_absolute_difference_in_changes_between_members_as_percent_of_their_mean_size": 7.8}, "LDA against r²SCAN+rVV10": {"on_each_member's_sign": {"agree": 4, "disagree": 0}, "on_each_pair's_order": {"agree": 6, "disagree": 0}, "mean_difference": -0.175, "mean_absolute_difference_as_percent_of_the_mean_size": 0.3, "mean_absolute_difference_in_changes_between_members_as_percent_of_their_mean_size": 13.2}}}]}